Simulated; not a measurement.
{"formula": "K5PuO5", "space_group": "C2/c", "property": "magnetic ordering temperature, exchange couplings and magnons", "method": {"name": "r²SCAN+U (U = 1 eV on Pu) fit to collinear orders' energies, with a classical Monte Carlo", "program": "The DFT code and UppASD 6.0.2", "known_error": "Our tests had too few crystals with such spins to give its error."}, "notes": ["These values belong to the calculated collinear order, which may well not be the real one, and another order would have others.", "The couplings are from the energies of collinear orders, with the relaxed crystal held. 15 runs were made, in cells of up to 44 atoms. The k-meshes have 12 to 30 points. The order's distortion, which is averaged out of the structure, is left out of these runs too. It lowers the calculated order, so the model can understate that order's stability and its ordering temperature.", "The Curie–Weiss temperature is much rougher than an ordering temperature, and can have the wrong sign where couplings compete.", "With the same couplings, quantum spins S would have mean-field and Curie–Weiss temperatures (S + 1)/S times as large as these classical ones.", "With a U the couplings and magnons may still be too strong. Classical spins order too low, which can hide that in the temperature.", "The remaining notes are on the crystal's structure and ground state.", "r²SCAN+U can choose the wrong magnetic order, or give one to a crystal that really has none."], "caution": "Some of these results are doubtful; see the notes after them.", "structure": {"cell": {"a": 7.225, "b": 10.925, "c": 11.524, "beta": 106.57}, "sites": [["K", "4e", 0, 0.0823, 0.25], ["K", "8f", 0.133, 0.1257, 0.5559], ["K", "8f", 0.1578, 0.3746, 0.082], ["Pu", "4e", 0, 0.6475, 0.25], ["O", "4e", 0, 0.8394, 0.25], ["O", "8f", 0.1424, 0.3634, 0.6181], ["O", "8f", 0.2347, 0.112, 0.115]], "relaxed_in": "r²SCAN+U (U = 1 eV on Pu)", "starting_structure": "a guess, made by putting other elements into another crystal's structure, and relaxing or resizing it with learned potentials"}, "values": {"curie_temperature_K": null}, "ground_state": {"method": "r²SCAN+U", "program": "dft", "energy_above_hull_meV_per_atom": 0, "magnetic_order": "ferromagnetic", "kind_of_order_is_decided_in_this_method": false}, "notes_on_the_results": {"notes": ["Because of the f moments of Pu, none of the figures below is given as a value.", "They are fitted to E = −Σ J e·e over pairs of unit vectors, so a positive J favours parallel spins. There are 6 couplings, out to 8.5 Å, which take in those of longer bonds. The fit misses the energies by 0.00 meV per spin, where those energies span 0.57 meV per spin. The spins are Pu 3.0 μB, by the orders' net moments. Spin–orbit coupling is left out, and the functional describes the f moments of Pu badly, so what follows may be far from the truth.", "The chief couplings in meV, each with the first atom's number of such neighbours: Pu–Pu −0.01 (2 at 6.28 Å), +0.04 (4 at 6.55 Å), +0.21 (2 at 6.60 Å), −0.02 (2 at 7.22 Å), +0.02 (2 at 7.95 Å), 0.00 (2 at 8.49 Å).", "All of one atom's couplings add up to: Pu +0.57 meV.", "In the model this order is stable against every small turn, so no spiral, canting or other order lies lower.", "In a classical Monte Carlo (UppASD) it orders at 1.2 K, against 2.2 K in mean field. The Curie–Weiss temperature is +2.2 K for these classical spins.", "Magnons, by UppASD's linear spin-wave theory without anisotropy: their band is 0.77 meV wide, and the stiffness D of ħω = Dq² is 1.1 meV Å², the geometric mean of three principal values that run from 0.12 to 5.4. That is an exchange stiffness A of 0.01 pJ/m.", "The remaining notes are on the crystal's structure and ground state.", "The ground state's moments on plutonium are the spins alone, without the orbital moments that spin–orbit coupling brings. The real moments on plutonium, and their order, may be quite different, or they may vanish.", "The magnetic order is undecided, since the lowest states are too close to rank with confidence.", "The gap depends on the order: in r²SCAN+U and on the same k-points, another state, with opposed spins and no net moment, has a gap that is 0.06 eV wider.", "An order of the f orbitals shifts atoms by up to 0.01 Å, which is averaged out in the structure that is given."]}, "run_times": {"this_property": ["r²SCAN+U single point, 15 runs (spin-polarised): from 38 s (22 atoms, 30 k-points) to 7.7 min (44 atoms, 12 k-points) on 16 vCPUs, summing to 44 min.", "UppASD, classical Heisenberg Monte Carlo temperature scan with the model's ground state and spin waves (2 spins and 14 couplings per cell, supercells of some thousands of spins): 21 s on 16 vCPUs (AMD EPYC).", "Together these used 12 vCPU-hours."]}}